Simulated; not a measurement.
{"formula": "MnFeAl2", "space_group": "Cmmm", "property": "plasma frequency and Fermi velocity", "method": {"name": "r²SCAN", "program": "The DFT code and BoltzTraP2 26.3.1", "known_error": "In our tests on 28 metals, its plasma frequencies missed the measured ones by 13% in the median and were mostly too high, most of all in the magnets Fe and FeSn, at 1.7 and 2.6 times the measured."}, "notes": ["BoltzTraP2 interpolated the bands from 815 irreducible k-points. The sums over the Fermi surface are at 300 K, without spin–orbit coupling. The plasma frequency is Drude's, unscreened. All electrons are taken to have one mean free path λ, which isn't calculated. Correlations that make electrons heavier are left out.", "These are the figures of the magnetic order that is given, and can change much with that order.", "The remaining notes are on the crystal's structure and ground state.", "r²SCAN puts the magnetic metals Cr, Fe and Co too low in energy beside many of their compounds, so one that has been made can seem unstable, most of all where that element is among its competing phases.", "r²SCAN can give a metal moments that are too large, or that the real one lacks, and can choose the wrong order."], "structure": {"cell": {"a": 5.383, "b": 7.343, "c": 2.707}, "sites": [["Mn", "2a", 0, 0, 0], ["Fe", "2b", 0.5, 0, 0], ["Al", "4f", 0.25, 0.25, 0.5]], "relaxed_in": "r²SCAN", "starting_structure": "a calculated one from the Alexandria database"}, "values": {"plasma_frequency_eV": 3.1, "rms_fermi_velocity_1e5_m_per_s": 3.62, "resistivity_times_mean_free_path_1e-16_ohm_m2": 19.8, "lowest_plasma_frequency_eV": 2.83, "highest_plasma_frequency_eV": 3.3, "resistivity_times_mean_free_path_along_best_axis_1e-16_ohm_m2": 18.1, "resistivity_times_mean_free_path_along_worst_axis_1e-16_ohm_m2": 23.1}, "ground_state": {"method": "r²SCAN", "program": "dft", "energy_above_hull_meV_per_atom": 4, "magnetic_order": "antiferromagnetic"}, "notes_on_the_results": {"notes": ["The plasma frequency is 3.30 eV along b, 3.16 along c and 2.83 along a, with a root mean square of 3.10. On their own k-mesh, these sums have 0.38 states per eV and atom at the Fermi level.", "The resistivity times λ is 18.1 × 10⁻¹⁶ Ω m² along c, 18.8 along b and 23.1 along a, with a harmonic mean of 19.8."]}, "run_times": {"this_property": ["r²SCAN single point with band energies, 5 runs (8 atoms, 840 k-points, spin-polarised): from 13 s (bands at 335 k-points) to 22 s (bands at 320 k-points) on 16 vCPUs (AMD EPYC), summing to 84 s.", "BoltzTraP2, band interpolation and Boltzmann transport, 3 runs (8 atoms, 10 bands): from 4 s (132 irreducible k-points) to 8 s (815 irreducible k-points) on 4 vCPUs (AMD EPYC), summing to 17 s.", "Together these used 24 vCPU-minutes."]}}